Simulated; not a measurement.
{"formula": "K3DyY2Se6", "space_group": "C2/m", "property": "effective masses", "method": {"name": "r²SCAN+rVV10 without spin–orbit coupling or phonons, as the bare bands' conductivity masses, averaged over each edge's carriers at 300 K", "program": "Our DFT code and BoltzTraP2 26.3.1", "known_error": "We have no test with 4f electrons in the core, and in our tests against HSE06 with spin–orbit coupling, r²SCAN's mean masses were 8% off for the electrons of 12 semiconductors and 13% off for the holes of nine, which were mostly too light."}, "notes": ["A carrier's mass is the harmonic mean over directions.", "The distance to the next band is the least at one k-point, among the states within 0.1 eV of the edge.", "Real 4f levels, which are left out, can lie within the gap, and then take the place of a band edge.", "Spin–orbit coupling splits a degenerate valence top, and can make the holes' density-of-states mass lighter.", "Coordinates of k are in the reciprocal axes of the conventional cell.", "The remaining notes are on the crystal's structure and ground state.", "Dy is calculated as trivalent, with its 4f electrons held in the core, so their moment and levels are left out. Its PAW file is pslibrary's, regenerated with an added f projector that was set by agreement with VASP.", "The gap in r²SCAN+rVV10 is usually too narrow, but the 4f levels that are left out, above all Pr's and Tb's, can really lie inside a wide gap, and make the real one narrower still."], "structure": {"cell": {"a": 7.229, "b": 12.521, "c": 7.928, "beta": 107.7}, "sites": [["K", "2a", 0, 0, 0], ["K", "4g", 0, 0.3333, 0], ["Dy", "2d", 0, 0.5, 0.5], ["Y", "4h", 0, 0.1666, 0.5], ["Se", "4i", 0.2366, 0, 0.708], ["Se", "8j", 0.2356, 0.3336, 0.7078]], "relaxed_in": "r²SCAN+rVV10", "starting_structure": "a calculated one from the Alexandria database"}, "values": {"electron_mass_mₑ": 0.53, "electron_masses_by_direction_mₑ": {"along a": 0.47, "along b": 0.47, "normal to the ab plane": 0.73}, "electron_density_of_states_mass_mₑ": 1.4, "effective_density_of_conduction_states_at_300_K_per_cm3": 4.1e+19, "conduction_bottom_at": "zone-boundary point k = (0.5, 0.5, −0.5)", "distance_to_the_next_conduction_band_eV": 0.37, "hole_mass_mₑ": 0.71, "hole_masses_by_direction_mₑ": {"along a": 0.51, "along b": 0.51, "normal to the ab plane": 3.0}, "hole_density_of_states_mass_mₑ": 1.4, "effective_density_of_valence_states_at_300_K_per_cm3": 4.1e+19, "valence_top_at": "Γ", "distance_to_the_next_valence_band_eV": 0.0}, "ground_state": {"method": "r²SCAN+rVV10", "program": "our DFT code", "energy_above_hull_meV_per_atom": 0, "magnetic_order_without_4f_moments": "none"}, "notes_on_the_results": {"notes": ["Two bands meet at the valence top, to within 5 meV."]}, "run_times": {"this_property": ["Our DFT code, r²SCAN+rVV10 single point with band energies, 6 runs (12 atoms, 30 k-points): from 15 s (bands at 53 k-points) to 37 s (bands at 279 k-points) on 16 vCPUs (Intel Xeon), summing to 2.9 min.", "BoltzTraP2, band interpolation and Boltzmann transport (12 atoms, 6 bands, 771 irreducible k-points): 24 s on 4 vCPUs (AMD EPYC).", "Together these used 48 vCPU-minutes."]}}